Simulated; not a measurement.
{"formula": "Ni3Ti(PO4)4", "space_group": "Pm", "property": "plasma frequency and Fermi velocity", "method": {"name": "r²SCAN+U (U = 2.4 eV on Ni and 1.4 eV on Ti)", "program": "The DFT code and BoltzTraP2 26.3.1", "known_error": "In our tests on 28 metals, its plasma frequencies missed the measured ones by 13% in the median and were mostly too high, most of all in the magnets Fe and FeSn, at 1.7 and 2.6 times the measured."}, "notes": ["BoltzTraP2 interpolated the bands from 594 irreducible k-points. The sums over the Fermi surface are at 300 K, without spin–orbit coupling. The plasma frequency is Drude's, unscreened. All electrons are taken to have one mean free path λ, which isn't calculated. Correlations that make electrons heavier are left out.", "These figures depend on the U, and this method can leave a real Mott insulator metallic.", "These are the figures of the magnetic order that is given, and can change much with that order.", "The remaining notes are on the crystal's structure and ground state.", "r²SCAN+U can choose the wrong magnetic order, or give one to a crystal that really has none."], "caution": "The crystal's structure or ground state is in some doubt; see the notes after the results.", "structure": {"cell": {"a": 4.746, "b": 5.712, "c": 9.704, "beta": 90.34}, "sites": [["Ni", "1a", 0, 0, 0], ["Ni", "1a", 0.3793, 0, 0.5023], ["Ni", "1b", 0.5026, 0.5, 0.0493], ["Ti", "1b", 0.8853, 0.5, 0.5486], ["P", "1a", 0.5487, 0, 0.1802], ["P", "1a", 0.8465, 0, 0.6881], ["P", "1b", 0.0456, 0.5, 0.8733], ["P", "1b", 0.3127, 0.5, 0.3624], ["O", "1a", 0.1599, 0, 0.6694], ["O", "1a", 0.2293, 0, 0.1611], ["O", "1a", 0.6024, 0, 0.3339], ["O", "1a", 0.7638, 0, 0.8387], ["O", "1b", 0.0945, 0.5, 0.7161], ["O", "1b", 0.2668, 0.5, 0.2093], ["O", "1b", 0.6242, 0.5, 0.4004], ["O", "1b", 0.7276, 0.5, 0.8893], ["O", "2c", 0.1584, 0.295, 0.4383], ["O", "2c", 0.1999, 0.2905, 0.9419], ["O", "2c", 0.7005, 0.209, 0.1078], ["O", "2c", 0.701, 0.2111, 0.6093]], "relaxed_in": "r²SCAN+U (U = 2.4 eV on Ni and 1.4 eV on Ti)", "starting_structure": "a calculated one from the Alexandria database"}, "values": {"plasma_frequency_eV": 0.58, "rms_fermi_velocity_1e5_m_per_s": 1.39, "resistivity_times_mean_free_path_1e-16_ohm_m2": 224, "lowest_plasma_frequency_eV": 0.31, "highest_plasma_frequency_eV": 0.85, "resistivity_times_mean_free_path_along_best_axis_1e-16_ohm_m2": 111, "resistivity_times_mean_free_path_along_worst_axis_1e-16_ohm_m2": 518, "spin_polarisation_of_current_percent": 100}, "ground_state": {"method": "r²SCAN+U", "program": "dft", "energy_above_hull_meV_per_atom": 96, "magnetic_order": "ferromagnetic", "kind_of_order_is_decided_in_this_method": false}, "notes_on_the_results": {"notes": ["The plasma frequency is 0.85 eV along b, 0.42 along a and 0.31 normal to the ab plane, with a root mean square of 0.58.", "The resistivity times λ is 111 × 10⁻¹⁶ Ω m² along b, 404 at 6° from the normal to the bc plane and 518 at 6° from c, with a harmonic mean of 224.", "The mean plasma frequency is 0.58 eV for the majority spin and 0.01 eV for the minority spin, which add in squares. In these sums the two spins have 0.07 and 0.00 states per eV and atom. With one relaxation time, the current's spin polarisation is 100%, in favour of the majority spin.", "The remaining notes are on the crystal's structure and ground state.", "The magnetic order is undecided, since the lowest states are too close to rank with confidence.", "The ground state's Fermi level lies about 0.6 eV below a gap of about 2.2 eV, with 2 holes between them for every 24 atoms.", "The crystal comes out as a metal with its U, which suits insulators: a U favours moments, and an order of charges or orbitals that would open a gap can be missed."]}, "run_times": {"this_property": ["r²SCAN+U single point with band energies, 6 runs (24 atoms, 384 k-points, spin-polarised): from 78 s (bands at 84 k-points) to 2.7 min (bands at 320 k-points) on 16 vCPUs (AMD EPYC), summing to 12 min.", "BoltzTraP2, band interpolation and Boltzmann transport, 3 runs (24 atoms): from 3 s (8 bands, 84 irreducible k-points) to 3 s (9 bands, 594 irreducible k-points) on 4 vCPUs (Intel Xeon), summing to 9 s.", "Together these used 3.3 vCPU-hours."]}}